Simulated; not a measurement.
{"formula": "Sc2RuSn2", "space_group": "C2/m", "property": "band gap", "method": {"name": "HSE06, without phonons or spin–orbit coupling", "program": "dft", "known_error": "In our tests HSE06 closed several narrow gaps, of up to 0.3 eV, and an optical one of 0.75 eV. A zero can also be false where the real crystal has a lower symmetry."}, "caution": "The crystal's structure or ground state is in some doubt; see the notes after the results.", "values": {"band_gap_eV": 0.0, "band_gap_with_spin_orbit_eV": null}, "structure": {"cell": {"a": 10.438, "b": 4.283, "c": 10.553, "beta": 114.61}, "sites": [["Sc", "4i", -0.0093, 0, 0.3261], ["Sc", "4i", 0.1794, 0, 0.1339], ["Ru", "4i", 0.2842, 0, 0.6793], ["Sn", "4i", 0.3453, 0, 0.4518], ["Sn", "4i", 0.4564, 0, 0.1119]], "relaxed_in": "r²SCAN", "starting_structure": "a guess, made by putting other elements into a structure that a learned potential had relaxed, and scaling its cell"}, "ground_state": {"method": "r²SCAN", "program": "dft", "energy_above_hull_meV_per_atom": 96, "band_gap_eV": 0.0, "band_gap_with_spin_orbit_eV": 0.0, "magnetic_order": "none"}, "notes_on_the_results": {"notes": ["HSE06 with spin–orbit coupling wasn't run, since so plain a metal would have no gap with it either.", "The remaining notes are on the crystal's structure and ground state.", "The crystal's relaxation moved far from the starting structure."]}, "run_times": {"this_property": ["HSE06 single point with band energies (10 atoms, 100 k-points, bands at 9 k-points): 1.7 min on 16 vCPUs (Intel Xeon)."]}}